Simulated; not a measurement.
{"formula": "SrYAu2Ga2", "space_group": "P-3m1", "property": "optical response and colour of a metal", "method": {"name": "r²SCAN", "program": "dft", "known_error": "In our tests on 21 metals, its reflectance near 633 nm missed the measured one by 4 percentage points in the median, but by 19 to 28 in copper, TiN and AuAl₂, and in an earlier test by 38 in VN."}, "notes": ["The spectrum is that of independent particles, without local fields or spin–orbit coupling. The free electrons' damping isn't calculated, but taken as 0.1 eV. The transitions between bands are smeared by 0.1 eV, and their lifetimes, which would smooth peaks and dips, are left out.", "A reflectance is a flat surface's at normal incidence, and the colour is that of its mirror reflection in daylight. They and ε are means over polarisations. The film is free-standing and has that mean ε, and the sunlight is AM1.5G. The sphere is far smaller than the wavelength, and a value for a range is a mean over photon energy.", "r²SCAN puts the filled d bands of Au too high, so any transitions from them begin too low, in a true metal by some tenths of an eV.", "The lowest plasmon is taken as the first energy at which ε₁ rises through zero with an ε₂ under 2, or under 5 if that zero is sharp. The strongest peak of energy loss can lie far higher. Over 8 eV ε₁ often grazes zero, so the plasmon can be many eV wide, and another zero could have counted. Its energy hasn't been tested against measurement."], "values": {"unscreened_plasma_energy_of_free_electrons_eV": 4.15, "least_unscreened_plasma_energy_over_polarisations_eV": 3.31, "polarisation_of_plasmon_and_onset": "across c", "lowest_plasmon_eV": 12.28, "interband_onset_eV": null, "reflectance_percent": {"450 nm": 40, "550 nm": 53, "633 nm": 59, "650 nm": 60}, "permittivity_at_633_nm": {"ε1": -5.7, "ε2": 17}, "interband_ε2": {"0.5 eV": 23, "0.75 eV": 11, "1 eV": 14, "1.25 eV": 17, "1.5 eV": 25, "2 eV": 15, "3 eV": 8.2, "5 eV": 7.5}, "plasmonic_quality_−ε1/ε2_at_633_nm": 0.35, "colour_CIELAB": {"L*": 78, "a*": 1, "b*": 13, "C*": 13}, "sunlight_absorbed_by_an_opaque_piece_percent": 47, "daylight_through_a_10_nm_film_percent": 35, "width_of_hyperbolic_range_eV": 0.0, "absorption_of_a_small_sphere_in_water_um2_per_um3": {"400 to 700 nm": 23, "700 to 1350 nm": 5.3}, "mean_interband_ε2_from_800_to_2500_nm": 16}, "structure": {"cell": {"a": 4.578, "c": 7.576}, "sites": [["Sr", "1a", 0, 0, 0], ["Y", "1b", 0, 0, 0.5], ["Au", "2d", "1/3", "2/3", 0.2963], ["Ga", "2d", "1/3", "2/3", 0.7064]], "relaxed_in": "r²SCAN", "starting_structure": "a calculated one from the Alexandria database"}, "ground_state": {"method": "r²SCAN", "program": "dft", "energy_above_hull_meV_per_atom": 0, "magnetic_order": "none"}, "notes_on_the_results": {"notes": ["The free electrons' plasma energy is 4.15 eV (4.5 across c and 3.3 along c). The plasmon is given for light polarised across c, where the crystal conducts best. That polarisation's ε₁ first rises through zero at 1.31 eV, but with an ε₂ of 20 that is too damped to count as a plasmon. The lowest zero that is sharp, or has little loss, is the plasmon at 12.28 eV.", "Up to 8 eV, the mean ε₂ of the transitions between bands has a local peak of 25 at 1.6 eV. For light polarised across c, the ε₂ of the transitions between bands is already over 1 at 0.3 eV, the lowest energy that is looked at, so no onset is given. A clear window, in which it stays under 1 just above the plasmon, is looked for only where the plasmon lies under 5 eV.", "At 633 nm, depending on the polarisation, it reflects 59% across c and 57% along c, a contrast of 2 points.", "The absorption of a small sphere of it in water has no strong, clear peak between 0.5 and 5 eV, but rises to 55 μm² per μm³ by 5 eV. The sphere's plasmon needs ε₁ near −3.5 and a small ε₂.", "From 4.87 eV to 6.08 eV, ε₁ is negative for one polarisation and positive for another, and that is the widest of several such stretches. But to count as hyperbolic it has to be larger in size than ε₂ in both, and no such range is 0.05 eV wide. Within that stretch it comes nearest at 5.18 eV, where ε is −2.6 + 7.7i across c and 1.6 + 4.7i along c."]}, "run_times": {"this_property": ["r²SCAN single point with independent-particle optics (6 atoms, 450 k-points, 94 bands, k·p interpolation between the k-points): 70 s on 4 vCPUs (AMD EPYC)."]}}